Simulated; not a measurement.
{"formula": "Mn2VF6", "space_group": "P4_2/mnm", "property": "dielectric response", "method": {"name": "r²SCAN+U (U = 1.7 eV on Mn and 1 eV on V) finite displacements for the vibrations and the Born charges, by forces and Berry phases, and HSE06 perturbation theory for the electronic permittivity, at 0 K, in its magnetic order", "program": "dft", "known_error": "In our tests of this method on magnetic insulators in which HSE06 gave a value, most of them with a U, the electronic permittivity was typically 5% from the measured one (12 crystals, whose mean errors reached 10%), and the static one typically 7% (15, many measured at room temperature, whose mean errors reached 21%)."}, "notes": ["Perturbation theory here doesn't take r²SCAN with spin, so the electronic permittivity is HSE06's, on the same structure.", "The indices and the reflectance, at normal incidence, hold well below the gap and above the vibrations, and the polarisability is by Clausius and Mossotti's relation. A single permittivity is a mean over directions, and the single index and the reflectance follow from the mean electronic permittivity. The principal indices are listed lowest first, and the birefringence is their spread.", "Tensors have x along a and y in the plane of a and b, and a Born tensor is that of the atom at its site's listed position, with a row for each direction of the field. An element's sites are numbered in the structure's order.", "The listed frequencies are harmonic, at Γ and transverse, with each degenerate set given once. Stability away from Γ wasn't calculated.", "The remaining notes are on the crystal's structure and ground state.", "In our tests on five chlorides and bromides, the gap in r²SCAN with a U was up to 1.5 eV too narrow. We have tested no fluoride, whose gap may be several eV too narrow.", "r²SCAN+U can choose the wrong magnetic order, or give one to a crystal that really has none."], "values": {"static_permittivity": 6.05, "electronic_permittivity": 2.32, "ionic_permittivity": 3.74, "refractive_index": 1.52, "principal_refractive_indices": [1.515, 1.515, 1.537], "birefringence": 0.022, "reflectance_below_the_gap": 0.043, "electronic_polarisability_Å3_per_formula_unit": 8.51, "static_permittivity_tensor": [[6.23, 0, 0], [0, 6.23, 0], [0, 0, 5.7]], "electronic_permittivity_tensor": [[2.29, 0, 0], [0, 2.29, 0], [0, 0, 2.36]], "born_charges_e": [{"site": "Mn", "mean": 2.37, "tensor": [[2.29, 0.18, 0], [0.18, 2.29, 0], [0, 0, 2.55]]}, {"site": "V", "mean": 2.07, "tensor": [[1.98, 0.2, 0], [0.2, 1.98, 0], [0, 0, 2.26]]}, {"site": "F1", "mean": -1.14, "tensor": [[-1.12, -0.47, 0], [-0.47, -1.12, 0], [0, 0, -1.18]]}, {"site": "F2", "mean": -1.13, "tensor": [[-1.08, -0.44, -0.04], [-0.44, -1.08, -0.04], [-0.04, -0.04, -1.25]]}], "infrared_active_frequencies_cm-1": [102, 152, 175, 224, 253, 268, 308, 323, 363, 393, 395, 456], "permittivity_that_each_adds": [0.01, 0.74, 0.82, 0.01, 0.28, 0.03, 0.08, 0.5, 0.32, 0.07, 0.87, 0.01], "other_optical_frequencies_cm-1": [52, 83, 108, 132, 134, 137, 183, 197, 197, 209, 212, 212, 241, 260, 305, 335, 338, 355, 369, 381, 390, 453, 464, 483, 484], "highest_polar_longitudinal_frequency_cm-1": 519}, "structure": {"cell": {"a": 4.859, "c": 9.896}, "sites": [["Mn", "4e", 0, 0, 0.3339], ["V", "2a", 0, 0, 0], ["F", "4f", 0.3031, 0.3031, 0], ["F", "8j", 0.3069, 0.3069, 0.3354]], "relaxed_in": "r²SCAN+U (U = 1.7 eV on Mn and 1 eV on V)", "starting_structure": "a calculated one from the Alexandria database"}, "ground_state": {"method": "r²SCAN+U", "program": "dft", "energy_above_hull_meV_per_atom": 2, "magnetic_order": "antiferromagnetic"}, "notes_on_the_results": {"notes": ["Of the 3.74 that the ions add to the mean permittivity, 0.87 comes from the vibration at 395 cm⁻¹ (kinetic energy 71% F and 26% V), 0.82 from that at 175 cm⁻¹ (82% F and 12% Mn) and 0.74 from that at 152 cm⁻¹ (70% F and 27% Mn). The polar vibrations' mean frequency, weighted by what each adds and taken over inverse squares, is 219 cm⁻¹.", "The lowest optical vibration's kinetic energy is 100% F, and the highest one's 97% F.", "The structure's symmetry forbids piezoelectricity.", "For comparison, the crystal was relaxed again and calculated wholly in PBEsol, with a U of 3.9 eV on Mn and 2.4 eV on V. Its volume there is the same. Its gap on the k-mesh is then 1.69 eV. That gives a mean electronic permittivity of 2.54 and a static one of 6.50, with the lowest vibration at 54 cm⁻¹. That relaxation, and any run in PBEsol with phonons or Berry phases, count in this record's times, but not in its values."]}, "run_times": {"this_property": ["r²SCAN+U finite-difference Γ-point phonons with their ground state (18 atoms, 64 k-points, spin-polarised): 4.1 min on 16 vCPUs (AMD EPYC).", "r²SCAN+U single point with Berry-phase polarisation, 6 runs (18 atoms, 108 k-points, spin-polarised): 30 to 46 s each on 4 vCPUs (AMD EPYC), summing to 4.1 min.", "r²SCAN+U single point with Berry-phase polarisation, 7 runs (18 atoms, 108 k-points, spin-polarised): 16 to 33 s each on 16 vCPUs (AMD EPYC), summing to 2.8 min.", "HSE06 single point (18 atoms, 18 k-points, spin-polarised): 30 s on 16 vCPUs (AMD EPYC).", "HSE06 DFPT permittivity and Born charges with their ground state (18 atoms, 18 k-points, further k-points of its own for the field's response, spin-polarised): 8.8 min on 16 vCPUs (AMD EPYC).", "PBEsol+U single point, 2 runs (18 atoms, spin-polarised): 16 s (75 k-points) and 35 s (192 k-points) on 4 vCPUs (AMD EPYC).", "PBEsol+U relaxation (18 atoms, 75 k-points, spin-polarised, 4 steps): 12 s on 16 vCPUs (AMD EPYC).", "PBEsol+U single point with band energies, 2 runs (18 atoms, 192 k-points, spin-polarised): 10 s (bands at 5 k-points) and 11 s (bands at 66 k-points) on 16 vCPUs (AMD EPYC).", "PBEsol+U DFPT Γ-point phonons, permittivity and Born charges with their ground state (18 atoms, 64 k-points, further k-points of its own for the field's response, spin-polarised): 1.8 min on 16 vCPUs (AMD EPYC).", "Together these used 5.3 vCPU-hours."]}}